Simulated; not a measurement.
{"formula": "MnV5O12", "space_group": "C2", "property": "surface energy and work function", "of": {"face": "(1 1 0)", "terminations": ["O, with V at 0.31 Å beneath it as cut", "O, with MnO at 0.28 Å beneath it as cut"]}, "method": {"name": "r²SCAN on a slab", "program": "dft", "known_error": "In our r²SCAN tests on four faces of Fe and Ni, work functions were 0.25 to 1.0 eV too low, and Fe's mean surface energy matched measurement; other magnets' are untested."}, "notes": ["The slab was started in the crystal's magnetic order, and no other was tried at the face.", "The surface stress is rough: in our test on one face of a metal, it went from 0.8 to 1.9 N/m with the mesh and the thickness.", "The moments are sizes, for each element's outermost atoms, however deep those lie. Each is within a sphere whose radius is about 0.4 of its atom's shortest bond, so a change in that bond at the face changes the value by that alone.", "The cut breaks 5.4 Mn–O (2.12 to 2.21 Å) and 5.4 V–O (2.05 to 2.07 Å) bonds per nm², for the two new faces together.", "The slab's two sides differ, so its energy and stress are their means, and any pair of numbers is in the order of the terminations.", "In r²SCAN+U (U = 1.7 eV on Mn and 1 eV on V) the crystal has a gap of 0.35 eV. Here it's relaxed and cut without the U, which our slabs keep only for closed shells, or for magnets with a clear gap. The slab's d or f electrons may still have settled in other orbitals than the crystal's, which isn't checked directly.", "The slab's atoms weren't shaken in DFT, so any distortion that orders the orbitals at the face may have been missed. In our tests with a U on six faces whose ions have a choice of orbitals, shaking lowered two surface energies, by 12 and 23%.", "The slab is bare and stoichiometric. A learned potential (PET-OMat) chose its cut and starting positions, from which r²SCAN relaxed it, with its middle held. A reconstruction may have been missed, and no other thickness was tried.", "The remaining notes are on the crystal's structure and ground state.", "r²SCAN can choose the wrong magnetic order, or give one to a crystal that really has none."], "caution": "The crystal's structure or ground state is in some doubt; see the notes after the results.", "values": {"mean_surface_energy_J_per_m2": 0.54, "work_function_eV": [4.84, 4.75], "mean_tensile_surface_stress_averaged_over_directions_N_per_m": 1.2, "outer_atoms_move_out_from_slab_middle_A": [{"O": 0.16}, {"O": 0.11}], "moment_within_spheres_of_topmost_atoms_μB": [{"V": 0.85, "Mn": 3.93}, {"V": 0.14, "Mn": 3.87}], "their_moment_within_spheres_in_the_crystal_μB": [{"V": 1.63, "Mn": 3.92}, {"V": 0.25, "Mn": 3.92}]}, "structure": {"cell": {"a": 9.967, "b": 8.981, "c": 5.769, "beta": 110.43}, "sites": [["Mn", "2a", 0, -0.0029, 0], ["V", "2b", 0, 0.8225, 0.5], ["V", "4c", 0.2005, 0.4987, 0.4881], ["V", "4c", 0.2039, 0.3177, 0.9961], ["O", "4c", 0.1136, 0.836, 0.8716], ["O", "4c", 0.116, 0.9864, 0.403], ["O", "4c", 0.134, 0.4188, 0.1908], ["O", "4c", 0.1368, 0.6723, 0.4751], ["O", "4c", 0.1435, 0.3931, 0.6959], ["O", "4c", 0.1528, 0.1419, 0.9864]], "relaxed_in": "r²SCAN", "starting_structure": "a calculated one from the Alexandria database", "slab": {"atoms": 36, "thickness_A": 12.9, "surface_cell": {"a": 5.77, "b": 6.71, "gamma": 75.0}}}, "ground_state": {"method": "r²SCAN", "program": "dft", "energy_above_hull_meV_per_atom": 34, "magnetic_order": "ferromagnetic"}, "notes_on_the_results": {"notes": ["Another cut of this face gives 0.48 J/m², as the mean of its two sides.", "The remaining notes are on the crystal's structure and ground state.", "Without a U, the gap in r²SCAN of a compound with moments on an open d shell can be several times too narrow."]}, "run_times": {"this_property": ["The learned potential PET-OMat, first guess at the structure, which DFT may not use (18 atoms): 14 s on 4 vCPUs (Intel Xeon).", "The learned potential PET-OMat, screening and relaxations of candidate slabs, 4 runs: from 99 s (at most 96 atoms, 1 face) to 6.6 min (at most 96 atoms, 12 faces) on 16 vCPUs (AMD EPYC), summing to 16 min.", "r²SCAN relaxation in a fixed cell, 6 runs (spin-polarised, cell with vacuum): from 1.7 min (36 atoms, 42 k-points, 6 steps) to 14 min (72 atoms, 18 k-points, 10 steps) on 16 vCPUs, summing to 41 min.", "r²SCAN single point, 10 runs (spin-polarised): from 1.7 min (36 atoms, 90 k-points, cell with vacuum) to 15 min (72 atoms, 45 k-points, cell with vacuum) on 16 vCPUs, summing to 59 min.", "Together these used 31 vCPU-hours.", "These runs were for 6 cuts of its faces together."]}}